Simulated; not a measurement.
{"pair": "B–Bi", "atomic_numbers": [5, 83], "series": ["Short-range repulsion between B and another atom", "Short-range repulsion between Bi and another atom"], "about": "The energy of two neutral atoms as they're pushed together, over that of the separate atoms in the same method. It sets how an ion scatters and slows in plasma etching, sputtering and implantation. Each value is that of the lowest electronic state found with the nuclei at rest. A real collision can be too fast to stay in that state, and can eject electrons, and in a solid the neighbours change the last few eV.", "method": "All-electron calculations in PySCF, spin-unrestricted, with scalar relativity (spin-free X2C), Gaussian nuclei, density fitting and no spin–orbit coupling. The basis is Dyall's uncontracted all-electron triple-zeta one, to which we added even-tempered diffuse functions, and d and f functions in its gaps. It has no counterpoise correction. Of the functionals, r²SCAN is the main one, and only ωB97M-V has a term for dispersion.", "search": "At each distance r²SCAN searched the spins and the numbers of filled σ, π, δ and φ orbitals, in the like double-zeta basis, with real orbitals and the symmetry C2v. It moved one electron at a time, tried the neighbouring distances' configurations and orbitals, and tried opposite spins on the two atoms. The other methods ranked up to twelve of its configurations within 2 eV of its lowest, in that basis. Its own lowest few and each of theirs were then run in the triple-zeta basis, where each method gives its lowest. They all start from r²SCAN's orbitals, so they can miss a state that it puts higher or lacks, as where Hartree–Fock would part the two spins further, or slide into another of the same symmetry. No solution's stability was tested, so one may be a saddle point, and too high. For each free atom, up to eight within 2 eV were run in every method. A d-block atom was also run from every high-spin filling of its s and d orbitals, and of their hybrids. Under about 100 eV, Hartree–Fock then made a like search of its own for the pair, and gives the lower of its two results. MP2 and CCSD(T) weren't run on that search's states.", "correlated_methods": "CCSD(T) is unrestricted MP2 in the triple-zeta basis, plus the difference between CCSD(T) and MP2 in the double-zeta one, without its highest empty orbitals. For the pair it's the lowest over the configurations that are lowest in r²SCAN, ωB97M-V or MP2. A run with an amplitude over 0.6 has broken down, and isn't counted, for the pair or for an atom. CCSD(T) also needs the same Hartree–Fock determinant in both bases. So under 100 eV it isn't given where a jump in the difference between their MP2 correlation energies suggests otherwise, as at about 0.2% of points. MP2 and CCSD(T) correlate the outer 24 of the 88 electrons, and are given only at distances where a gap still lies between those and the rest. In MP2 tests of four heavy pairs that freeze shallow shells, that raised the repulsion by up to 4% at 20 to 110 eV, and by up to 16% at a few eV.", "formulas": "ZBL, Kr–C and Molière aren't calculations of this pair. They're the general screened Coulomb formulas that simulators of sputtering and implantation use, with the last two on Firsov's screening length, as in SDTrimSP's manual (Mutzke et al., report IPP 2019-02).", "numerical_checks": "A sample of 89 pairs was searched again, about twice as widely. Atoms with open d shells are the hardest to search, and there is one such atom in 39 of those pairs, and two in 14. Of the sample's 1845 distances, the second search was over 0.05 eV lower at 5 (at worst by 0.08 eV, for Mg–La at 2.2 Å, or 4% of its energy of 2.11 eV), and the first at 4 (at worst by 0.12 eV, for Br–Zr at 2 Å, or 7.1% of its energy of -1.67 eV). At 24 test geometries of 12 pairs, a much finer grid, exact integrals on the same density, and dropping fewer nearly dependent functions each moved r²SCAN's repulsion by at most 0.004 eV, and at most 0.7%.", "lab_check": "This sort of pair hasn't been checked against measurements, which we have only for pairs of noble gases. Pairs of noble gases missed our check against 26 curves of 14 pairs, which were fitted to the scattering of fast beams between 1954 and 1974, and mostly come from one review (Leonas, Sov. Phys. Usp. 15, 266 (1973)). At the middles of those curves, from 0.4 to 78 eV, r²SCAN's closest approach is off by a mean 5.4% (the mark was 5%, the signed mean is +3.7% and the worst 13%), CCSD(T)'s by 5.4% and the ZBL formula's by 9.7%. In its changes between pairs, of a mean 0.61 Å, r²SCAN is off by 21% (the mark was a third), with the right sign in 219 of the 222 over 0.1 Å.", "doubts": ["All the methods lack spin–orbit coupling, which is strong in Bi. In rough tests of six pairs with W, Pt, Pb or Bi (smeared r²SCAN without spin, in the double-zeta basis), it raised the repulsion by 8 to 48% at 2 to 5 eV, and moved it by up to 5% near 35 eV, and by at most 0.6% over 200 eV. So the last few eV are probably too low, and the free atom's spin needn't be the real one's."], "free_atoms_in_r²SCAN": {"B": {"spin": 1, "highest_filled_level_eV": -4.58}, "Bi": {"spin": 3, "highest_filled_level_eV": -5.56}}, "energies_eV": [{"distance_Å": 0.2, "r²SCAN": 6618.2, "LDA": 6611.2, "PBE0": 6616.4, "ωB97M-V": 6617.4, "Hartree–Fock": 6618.9, "ZBL": 7461.2, "Kr–C": 6882.1, "Molière": 6714.6}, {"distance_Å": 0.25, "r²SCAN": 4133.2, "LDA": 4125.7, "PBE0": 4131.9, "ωB97M-V": 4133.3, "Hartree–Fock": 4136.8, "ZBL": 4606.8, "Kr–C": 4240.4, "Molière": 4246.3}, {"distance_Å": 0.3, "r²SCAN": 2729.2, "LDA": 2722.2, "PBE0": 2728.3, "ωB97M-V": 2729.4, "Hartree–Fock": 2734.2, "MP2": 2730.4, "CCSD(T)": 2731.0, "ZBL": 3010.2, "Kr–C": 2765.9, "Molière": 2869.1}, {"distance_Å": 0.35, "r²SCAN": 1860.4, "LDA": 1854.4, "PBE0": 1859.7, "ωB97M-V": 1860.4, "Hartree–Fock": 1864.6, "MP2": 1861.1, "CCSD(T)": 1861.6, "ZBL": 2051.4, "Kr–C": 1878.9, "Molière": 2028.8}, {"distance_Å": 0.4, "r²SCAN": 1311.5, "LDA": 1306.1, "PBE0": 1311.0, "ωB97M-V": 1311.6, "Hartree–Fock": 1315.6, "MP2": 1312.2, "CCSD(T)": 1312.7, "ZBL": 1444.6, "Kr–C": 1316.5, "Molière": 1481.1}, {"distance_Å": 0.45, "r²SCAN": 953.9, "LDA": 948.7, "PBE0": 953.5, "ωB97M-V": 954.0, "Hartree–Fock": 958.2, "MP2": 954.8, "CCSD(T)": 955.2, "ZBL": 1044.7, "Kr–C": 945.6, "Molière": 1106.5}, {"distance_Å": 0.5, "r²SCAN": 709.5, "LDA": 704.6, "PBE0": 709.1, "ωB97M-V": 709.7, "Hartree–Fock": 713.9, "MP2": 710.5, "CCSD(T)": 711.0, "ZBL": 772.0, "Kr–C": 693.4, "Molière": 840.8}, {"distance_Å": 0.6, "r²SCAN": 406.8, "LDA": 402.4, "PBE0": 406.3, "ωB97M-V": 406.8, "Hartree–Fock": 410.8, "MP2": 407.5, "CCSD(T)": 408.1, "ZBL": 443.9, "Kr–C": 391.9, "Molière": 503.3}, {"distance_Å": 0.7, "r²SCAN": 240.4, "LDA": 236.7, "PBE0": 240.0, "ωB97M-V": 240.3, "Hartree–Fock": 243.8, "MP2": 240.7, "CCSD(T)": 241.3, "ZBL": 268.8, "Kr–C": 233.3, "Molière": 311.3}, {"distance_Å": 0.8, "r²SCAN": 146.4, "LDA": 143.3, "PBE0": 146.1, "ωB97M-V": 146.3, "Hartree–Fock": 149.6, "MP2": 146.4, "CCSD(T)": 147.1, "ZBL": 169.2, "Kr–C": 144.4, "Molière": 196.9}, {"distance_Å": 0.9, "r²SCAN": 91.69, "LDA": 88.97, "PBE0": 91.49, "ωB97M-V": 91.6, "Hartree–Fock": 94.79, "MP2": 91.51, "CCSD(T)": 92.19, "ZBL": 109.7, "Kr–C": 92.04, "Molière": 126.6}, {"distance_Å": 1.0, "r²SCAN": 58.54, "LDA": 56.1, "PBE0": 58.4, "ωB97M-V": 58.48, "Hartree–Fock": 61.68, "MP2": 58.22, "CCSD(T)": 58.93, "ZBL": 72.92, "Kr–C": 60.0, "Molière": 82.47}, {"distance_Å": 1.1, "r²SCAN": 37.6, "LDA": 35.37, "PBE0": 37.51, "ωB97M-V": 37.59, "Hartree–Fock": 40.82, "MP2": 37.2, "CCSD(T)": 37.91, "ZBL": 49.44, "Kr–C": 39.78, "Molière": 54.26}, {"distance_Å": 1.2, "r²SCAN": 23.92, "LDA": 21.85, "PBE0": 23.86, "ωB97M-V": 23.97, "Hartree–Fock": 27.19, "MP2": 23.47, "CCSD(T)": 24.15, "ZBL": 34.13, "Kr–C": 26.73, "Molière": 35.99}, {"distance_Å": 1.3, "r²SCAN": 14.78, "LDA": 12.84, "PBE0": 14.74, "ωB97M-V": 14.88, "Hartree–Fock": 18.05, "MP2": 14.32, "CCSD(T)": 14.94, "ZBL": 23.94, "Kr–C": 18.15, "Molière": 24.05}, {"distance_Å": 1.4, "r²SCAN": 8.624, "LDA": 6.806, "PBE0": 8.605, "ωB97M-V": 8.761, "Hartree–Fock": 11.83, "MP2": 8.176, "CCSD(T)": 8.732, "ZBL": 17.04, "Kr–C": 12.43, "Molière": 16.16}, {"distance_Å": 1.5, "r²SCAN": 4.516, "LDA": 2.801, "PBE0": 4.506, "ωB97M-V": 4.679, "Hartree–Fock": 7.613, "MP2": 4.084, "CCSD(T)": 4.576, "ZBL": 12.29, "Kr–C": 8.565, "Molière": 10.92}, {"distance_Å": 1.6, "r²SCAN": 1.84, "LDA": 0.212, "PBE0": 1.837, "ωB97M-V": 2.021, "Hartree–Fock": 4.767, "MP2": 1.412, "CCSD(T)": 1.86, "ZBL": 8.981, "Kr–C": 5.936, "Molière": 7.406}, {"distance_Å": 1.8, "r²SCAN": -0.882, "LDA": -2.295, "PBE0": -0.861, "ωB97M-V": -0.618, "Hartree–Fock": 1.13, "MP2": -1.248, "CCSD(T)": -0.843, "ZBL": 4.957, "Kr–C": 2.89, "Molière": 3.448}, {"distance_Å": 2.0, "r²SCAN": -2.11, "LDA": -3.121, "PBE0": -2.055, "ωB97M-V": -1.786, "Hartree–Fock": -0.137, "MP2": -1.893, "CCSD(T)": -1.678, "ZBL": 2.843, "Kr–C": 1.427, "Molière": 1.626}], "closest_approach": {"about": "The turning point of a head-on collision with that energy in the centre-of-mass frame, by interpolating each method's energies.", "values": [{"energy_eV": 1, "distance_Å": {"r²SCAN": 1.646, "LDA": 1.564, "PBE0": 1.646, "ωB97M-V": 1.658, "Hartree–Fock": 1.812, "MP2": 1.621, "CCSD(T)": 1.645, "ZBL": 2.409, "Kr–C": 2.102, "Molière": 2.131}, "formulas'_errors_in_%_of_r²SCAN's_distance": {"ZBL": 46.4, "Kr–C": 27.7, "Molière": 29.5}, "of_the_methods_but_Hartree–Fock": {"spread_in_%_of_r²SCAN's_distance": 5.8, "against_ZBL": "all stop the atoms closer together"}}, {"energy_eV": 3, "distance_Å": {"r²SCAN": 1.551, "LDA": 1.494, "PBE0": 1.55, "ωB97M-V": 1.557, "Hartree–Fock": 1.678, "MP2": 1.535, "CCSD(T)": 1.552, "ZBL": 1.98, "Kr–C": 1.79, "Molière": 1.837}, "formulas'_errors_in_%_of_r²SCAN's_distance": {"ZBL": 27.7, "Kr–C": 15.4, "Molière": 18.4}, "of_the_methods_but_Hartree–Fock": {"spread_in_%_of_r²SCAN's_distance": 4.1, "against_ZBL": "all stop the atoms closer together"}}, {"energy_eV": 10, "distance_Å": {"r²SCAN": 1.374, "LDA": 1.342, "PBE0": 1.373, "ωB97M-V": 1.376, "Hartree–Fock": 1.439, "MP2": 1.366, "CCSD(T)": 1.376, "ZBL": 1.565, "Kr–C": 1.458, "Molière": 1.522}, "formulas'_errors_in_%_of_r²SCAN's_distance": {"ZBL": 13.9, "Kr–C": 6.1, "Molière": 10.8}, "of_the_methods_but_Hartree–Fock": {"spread_in_%_of_r²SCAN's_distance": 2.5, "against_ZBL": "all stop the atoms closer together"}}, {"energy_eV": 30, "distance_Å": {"r²SCAN": 1.15, "LDA": 1.135, "PBE0": 1.15, "ωB97M-V": 1.151, "Hartree–Fock": 1.176, "MP2": 1.147, "CCSD(T)": 1.152, "ZBL": 1.236, "Kr–C": 1.171, "Molière": 1.245}, "formulas'_errors_in_%_of_r²SCAN's_distance": {"ZBL": 7.4, "Kr–C": 1.8, "Molière": 8.2}, "of_the_methods_but_Hartree–Fock": {"spread_in_%_of_r²SCAN's_distance": 1.5, "against_ZBL": "all stop the atoms closer together"}}, {"energy_eV": 100, "distance_Å": {"r²SCAN": 0.881, "LDA": 0.875, "PBE0": 0.881, "ωB97M-V": 0.881, "Hartree–Fock": 0.888, "MP2": 0.881, "CCSD(T)": 0.882, "ZBL": 0.922, "Kr–C": 0.881, "Molière": 0.955}, "formulas'_errors_in_%_of_r²SCAN's_distance": {"ZBL": 4.7, "Kr–C": 0.0, "Molière": 8.4}, "of_the_methods_but_Hartree–Fock": {"spread_in_%_of_r²SCAN's_distance": 0.8, "against_ZBL": "all stop the atoms closer together"}}, {"energy_eV": 300, "distance_Å": {"r²SCAN": 0.657, "LDA": 0.655, "PBE0": 0.657, "ωB97M-V": 0.657, "Hartree–Fock": 0.659, "MP2": 0.657, "CCSD(T)": 0.658, "ZBL": 0.677, "Kr–C": 0.65, "Molière": 0.708}, "formulas'_errors_in_%_of_r²SCAN's_distance": {"ZBL": 3.1, "Kr–C": -1.0, "Molière": 7.7}, "of_the_methods_but_Hartree–Fock": {"spread_in_%_of_r²SCAN's_distance": 0.5, "against_ZBL": "all stop the atoms closer together"}}, {"energy_eV": 1000, "distance_Å": {"r²SCAN": 0.4423, "LDA": 0.4415, "PBE0": 0.4423, "ωB97M-V": 0.4424, "Hartree–Fock": 0.443, "MP2": 0.4425, "CCSD(T)": 0.4425, "ZBL": 0.457, "Kr–C": 0.4413, "Molière": 0.4681}, "formulas'_errors_in_%_of_r²SCAN's_distance": {"ZBL": 3.3, "Kr–C": -0.2, "Molière": 5.8}, "of_the_methods_but_Hartree–Fock": {"spread_in_%_of_r²SCAN's_distance": 0.2, "against_ZBL": "all stop the atoms closer together"}}, {"energy_eV": 3000, "distance_Å": {"r²SCAN": 0.2882, "LDA": 0.2879, "PBE0": 0.2881, "ωB97M-V": 0.2882, "Hartree–Fock": 0.2884, "ZBL": 0.3004, "Kr–C": 0.2901, "Molière": 0.294}, "formulas'_errors_in_%_of_r²SCAN's_distance": {"ZBL": 4.2, "Kr–C": 0.7, "Molière": 2.0}, "of_the_methods_but_Hartree–Fock": {"spread_in_%_of_r²SCAN's_distance": 0.1, "against_ZBL": "all stop the atoms closer together"}}]}, "momentum_transfer_cross_section": {"about": "The classical scattering integral of 1 − cos θ over the impact area, at that energy in the centre-of-mass frame, by our own quadrature. A calculated curve counts only where it's positive, so the pair's attraction is left out. The nuclear stopping is the energy that the moving atom loses to one at rest, integrated over the impact area, and so is that area times half its loss in a head-on collision. It's for the elements' mean masses, and leaves out electronic stopping.", "values": [{"energy_eV": 100, "area_Å²": {"r²SCAN": 2.93, "LDA": 2.89, "PBE0": 2.93, "ωB97M-V": 2.93, "Hartree–Fock": 2.99, "MP2": 2.93, "CCSD(T)": 2.94, "ZBL": 3.21, "Kr–C": 2.93, "Molière": 3.39}, "formulas'_errors_in_%_of_r²SCAN's_area": {"ZBL": 9.5, "Kr–C": -0.2, "Molière": 15.7}, "nuclear_stopping": {"B on Bi": {"energy_in_the_laboratory_eV": 105, "eV_Å²": {"r²SCAN": 28.8, "ZBL": 31.6}}, "Bi on B": {"energy_in_the_laboratory_eV": 2033, "eV_Å²": {"r²SCAN": 558.0, "ZBL": 611.0}}}}, {"energy_eV": 300, "area_Å²": {"r²SCAN": 1.68, "LDA": 1.67, "PBE0": 1.68, "ωB97M-V": 1.68, "Hartree–Fock": 1.69, "MP2": 1.68, "CCSD(T)": 1.69, "ZBL": 1.8, "Kr–C": 1.65, "Molière": 1.96}, "formulas'_errors_in_%_of_r²SCAN's_area": {"ZBL": 6.7, "Kr–C": -1.8, "Molière": 16.5}, "nuclear_stopping": {"B on Bi": {"energy_in_the_laboratory_eV": 316, "eV_Å²": {"r²SCAN": 49.7, "ZBL": 53.0}}, "Bi on B": {"energy_in_the_laboratory_eV": 6100, "eV_Å²": {"r²SCAN": 960.0, "ZBL": 1020.0}}}}, {"energy_eV": 1000, "area_Å²": {"r²SCAN": 0.813, "LDA": 0.809, "PBE0": 0.813, "ωB97M-V": 0.813, "Hartree–Fock": 0.816, "MP2": 0.814, "CCSD(T)": 0.815, "ZBL": 0.858, "Kr–C": 0.798, "Molière": 0.925}, "formulas'_errors_in_%_of_r²SCAN's_area": {"ZBL": 5.5, "Kr–C": -1.9, "Molière": 13.8}, "nuclear_stopping": {"B on Bi": {"energy_in_the_laboratory_eV": 1052, "eV_Å²": {"r²SCAN": 80.0, "ZBL": 84.4}}, "Bi on B": {"energy_in_the_laboratory_eV": 20332, "eV_Å²": {"r²SCAN": 1550.0, "ZBL": 1630.0}}}}, {"energy_eV": 3000, "area_Å²": {"r²SCAN": 0.366, "LDA": 0.365, "PBE0": 0.366, "ωB97M-V": 0.366, "Hartree–Fock": 0.366, "ZBL": 0.393, "Kr–C": 0.367, "Molière": 0.396}, "formulas'_errors_in_%_of_r²SCAN's_area": {"ZBL": 7.4, "Kr–C": 0.3, "Molière": 8.2}, "nuclear_stopping": {"B on Bi": {"energy_in_the_laboratory_eV": 3155, "eV_Å²": {"r²SCAN": 108.0, "ZBL": 116.0}}, "Bi on B": {"energy_in_the_laboratory_eV": 60996, "eV_Å²": {"r²SCAN": 2090.0, "ZBL": 2240.0}}}}]}, "electronic_states": {"about": "In r²SCAN. The screening is the energy as a share of the bare nuclei's repulsion. The spin is the excess of electrons with one spin over those with the other, or 2S. Where S² is well over S(S + 1), the determinant mixes several spin states, and its spin needn't be the true ground state's. Other methods' spins are given where their lowest configuration's differs. A dipole is positive if the second atom's end is. The next configuration's energy is over the lowest's, and is given only where one that was run lies within 1 eV. It has to differ in its numbers of σ, π, δ or φ electrons, or of doubly filled orbitals.", "values": [{"distance_Å": 0.2, "screening": 0.221, "electrons": "32 σ, 36 π, 16 δ, 4 φ", "spin": 0, "S²": 0.26, "highest_filled_level_eV": -2.74, "dipole_D": 2.21, "next_configuration_eV": 0.52, "starts_tried": 11}, {"distance_Å": 0.25, "screening": 0.173, "electrons": "32 σ, 36 π, 16 δ, 4 φ", "spin": 0, "S²": 0.19, "highest_filled_level_eV": -2.89, "dipole_D": 2.73, "next_configuration_eV": 0.57, "starts_tried": 12}, {"distance_Å": 0.3, "screening": 0.137, "electrons": "32 σ, 36 π, 16 δ, 4 φ", "spin": 0, "S²": 0.0, "highest_filled_level_eV": -3.52, "dipole_D": 1.76, "starts_tried": 6}, {"distance_Å": 0.35, "screening": 0.109, "electrons": "32 σ, 36 π, 16 δ, 4 φ", "spin": 0, "S²": 0.0, "highest_filled_level_eV": -4.16, "dipole_D": 0.39, "starts_tried": 6}, {"distance_Å": 0.4, "screening": 0.0878, "electrons": "32 σ, 36 π, 16 δ, 4 φ", "spin": 0, "S²": 0.0, "highest_filled_level_eV": -4.36, "dipole_D": -1.01, "starts_tried": 5}, {"distance_Å": 0.45, "screening": 0.0718, "electrons": "32 σ, 36 π, 16 δ, 4 φ", "spin": 0, "S²": 0.0, "highest_filled_level_eV": -4.56, "dipole_D": -2.53, "starts_tried": 5}, {"distance_Å": 0.5, "screening": 0.0594, "electrons": "32 σ, 36 π, 16 δ, 4 φ", "spin": 0, "S²": 0.0, "highest_filled_level_eV": -6.31, "dipole_D": -2.46, "starts_tried": 5}, {"distance_Å": 0.6, "screening": 0.0408, "electrons": "32 σ, 36 π, 16 δ, 4 φ", "spin": 0, "S²": 0.0, "highest_filled_level_eV": -6.95, "dipole_D": -1.04, "starts_tried": 5}, {"distance_Å": 0.7, "screening": 0.0282, "electrons": "32 σ, 36 π, 16 δ, 4 φ", "spin": 0, "S²": 0.0, "highest_filled_level_eV": -6.98, "dipole_D": -0.34, "starts_tried": 5}, {"distance_Å": 0.8, "screening": 0.0196, "electrons": "32 σ, 36 π, 16 δ, 4 φ", "spin": 0, "S²": 0.0, "highest_filled_level_eV": -7.11, "dipole_D": 0.26, "starts_tried": 5}, {"distance_Å": 0.9, "screening": 0.0138, "electrons": "32 σ, 36 π, 16 δ, 4 φ", "spin": 0, "S²": 0.0, "highest_filled_level_eV": -7.24, "dipole_D": 0.81, "starts_tried": 5}, {"distance_Å": 1.0, "screening": 0.0098, "electrons": "32 σ, 36 π, 16 δ, 4 φ", "spin": 0, "S²": 0.0, "highest_filled_level_eV": -7.3, "dipole_D": 1.2, "starts_tried": 5}, {"distance_Å": 1.1, "screening": 0.00692, "electrons": "32 σ, 36 π, 16 δ, 4 φ", "spin": 0, "S²": 0.0, "highest_filled_level_eV": -7.25, "dipole_D": 1.35, "starts_tried": 5}, {"distance_Å": 1.2, "screening": 0.0048, "electrons": "32 σ, 36 π, 16 δ, 4 φ", "spin": 0, "S²": 0.0, "highest_filled_level_eV": -7.12, "dipole_D": 1.3, "starts_tried": 5}, {"distance_Å": 1.3, "screening": 0.00322, "electrons": "32 σ, 36 π, 16 δ, 4 φ", "spin": 0, "S²": 0.0, "highest_filled_level_eV": -6.92, "dipole_D": 1.13, "starts_tried": 7}, {"distance_Å": 1.4, "screening": 0.00202, "electrons": "32 σ, 36 π, 16 δ, 4 φ", "spin": 0, "S²": 0.0, "highest_filled_level_eV": -6.68, "dipole_D": 0.95, "starts_tried": 7}, {"distance_Å": 1.5, "screening": 0.00113, "electrons": "32 σ, 36 π, 16 δ, 4 φ", "spin": 0, "S²": 0.0, "highest_filled_level_eV": -6.45, "dipole_D": 0.79, "starts_tried": 7}, {"distance_Å": 1.6, "screening": 0.000493, "electrons": "32 σ, 36 π, 16 δ, 4 φ", "spin": 0, "S²": 0.0, "highest_filled_level_eV": -6.23, "dipole_D": 0.7, "spin_in_other_methods": {"Hartree–Fock": 2}, "next_configuration_eV": 0.79, "starts_tried": 7}, {"distance_Å": 1.8, "screening": -0.000266, "electrons": "33 σ, 35 π, 16 δ, 4 φ", "spin": 2, "S²": 2.01, "highest_filled_level_eV": -5.74, "dipole_D": 1.13, "spin_in_other_methods": {"LDA": 0, "MP2": 0, "CCSD(T)": 0}, "next_configuration_eV": 0.09, "starts_tried": 14}, {"distance_Å": 2.0, "screening": -0.000706, "electrons": "33 σ, 35 π, 16 δ, 4 φ", "spin": 2, "S²": 2.02, "highest_filled_level_eV": -5.38, "dipole_D": 1.14, "spin_in_other_methods": {"MP2": 0}, "next_configuration_eV": 0.69, "starts_tried": 17}]}, "convergence_with_the_basis": [{"distance_Å": 0.3, "r²SCAN_eV": {"double_zeta": 2738.2, "triple_zeta": 2729.2, "quadruple_zeta": 2727.6}, "triple_over_quadruple_in_%": 0.1}, {"distance_Å": 0.7, "r²SCAN_eV": {"double_zeta": 243.7, "triple_zeta": 240.4, "quadruple_zeta": 239.9}, "triple_over_quadruple_in_%": 0.2}, {"distance_Å": 1.2, "r²SCAN_eV": {"double_zeta": 24.59, "triple_zeta": 23.92, "quadruple_zeta": 23.84}, "triple_over_quadruple_in_%": 0.4}, {"distance_Å": 1.6, "r²SCAN_eV": {"double_zeta": 1.992, "triple_zeta": 1.84, "quadruple_zeta": 1.818}, "triple_over_quadruple_in_%": 1.2}], "against_VASP": {"about": "How close VASP's PAW files can come. These are other runs than those above: r²SCAN without spin and with Fermi smearing of 0.3 eV, for the pair and its atoms, so that both codes treat spin and occupations alike. The values are free energies. VASP had its PBE-made files, a cubic box of 11 Å and the stated cutoff. Its error is against PySCF with all electrons, and includes those of its frozen cores, its overlapping spheres, its cutoff and its box, and that of PySCF's basis. The box's reached 3.5% in tests with Cs, at 3 eV. VASP's error is given as a percentage only where the all-electron repulsion is over 3 eV. A null is a run that didn't converge or finish, as VASP's may not where its spheres overlap far.", "values": [{"distance_Å": 0.8, "all_electrons_eV": 145.6, "VASP_eV": {"B and Bi at 400 eV": 82.98, "B and Bi_d at 400 eV": 137.4, "B_h_GW and Bi_sv_GW at 900 eV": 110.6}, "error_in_%": {"B and Bi at 400 eV": -43.0, "B and Bi_d at 400 eV": -5.6, "B_h_GW and Bi_sv_GW at 900 eV": -24.1}}, {"distance_Å": 0.9, "all_electrons_eV": 90.92, "VASP_eV": {"B and Bi at 400 eV": 61.91, "B and Bi_d at 400 eV": 91.55, "B_h_GW and Bi_sv_GW at 900 eV": 78.31}, "error_in_%": {"B and Bi at 400 eV": -31.9, "B and Bi_d at 400 eV": 0.7, "B_h_GW and Bi_sv_GW at 900 eV": -13.9}}, {"distance_Å": 1.0, "all_electrons_eV": 57.77, "VASP_eV": {"B and Bi at 400 eV": 45.33, "B and Bi_d at 400 eV": 60.37, "B_h_GW and Bi_sv_GW at 900 eV": 54.22}, "error_in_%": {"B and Bi at 400 eV": -21.5, "B and Bi_d at 400 eV": 4.5, "B_h_GW and Bi_sv_GW at 900 eV": -6.1}}, {"distance_Å": 1.1, "all_electrons_eV": 36.83, "VASP_eV": {"B and Bi at 400 eV": 32.29, "B and Bi_d at 400 eV": 39.2, "B_h_GW and Bi_sv_GW at 900 eV": 36.26}, "error_in_%": {"B and Bi at 400 eV": -12.3, "B and Bi_d at 400 eV": 6.4, "B_h_GW and Bi_sv_GW at 900 eV": -1.6}}, {"distance_Å": 1.2, "all_electrons_eV": 23.15, "VASP_eV": {"B and Bi at 400 eV": 22.13, "B and Bi_d at 400 eV": 24.68, "B_h_GW and Bi_sv_GW at 900 eV": 23.25}, "error_in_%": {"B and Bi at 400 eV": -4.4, "B and Bi_d at 400 eV": 6.6, "B_h_GW and Bi_sv_GW at 900 eV": 0.4}}, {"distance_Å": 1.3, "all_electrons_eV": 14.01, "VASP_eV": {"B and Bi at 400 eV": 14.32, "B and Bi_d at 400 eV": 14.77, "B_h_GW and Bi_sv_GW at 900 eV": 14.14}, "error_in_%": {"B and Bi at 400 eV": 2.3, "B and Bi_d at 400 eV": 5.4, "B_h_GW and Bi_sv_GW at 900 eV": 1.0}}, {"distance_Å": 1.4, "all_electrons_eV": 7.841, "VASP_eV": {"B and Bi at 400 eV": 8.484, "B and Bi_d at 400 eV": 8.128, "B_h_GW and Bi_sv_GW at 900 eV": 7.932}, "error_in_%": {"B and Bi at 400 eV": 8.2, "B and Bi_d at 400 eV": 3.7, "B_h_GW and Bi_sv_GW at 900 eV": 1.2}}, {"distance_Å": 1.5, "all_electrons_eV": 3.707, "VASP_eV": {"B and Bi at 400 eV": 4.285, "B and Bi_d at 400 eV": 3.782, "B_h_GW and Bi_sv_GW at 900 eV": 3.763}, "error_in_%": {"B and Bi at 400 eV": 15.6, "B and Bi_d at 400 eV": 2.0, "B_h_GW and Bi_sv_GW at 900 eV": 1.5}}, {"distance_Å": 1.6, "all_electrons_eV": 0.975, "VASP_eV": {"B and Bi at 400 eV": 1.4, "B and Bi_d at 400 eV": 0.984, "B_h_GW and Bi_sv_GW at 900 eV": 1.014}}, {"distance_Å": 1.8, "all_electrons_eV": -1.894, "VASP_eV": {"B and Bi at 400 eV": -1.687, "B and Bi_d at 400 eV": -1.893, "B_h_GW and Bi_sv_GW at 900 eV": -1.871}}, {"distance_Å": 2.0, "all_electrons_eV": -2.891, "VASP_eV": {"B and Bi at 400 eV": -2.788, "B and Bi_d at 400 eV": -2.886, "B_h_GW and Bi_sv_GW at 900 eV": -2.879}}]}, "run_times": ["a free atom's levels in PySCF, in r²SCAN and then Hartree–Fock, to choose its frozen core, 2 runs (1 atoms): 2 to 11 s each on 16 vCPUs (AMD EPYC, Intel Xeon).", "all-electron runs of a free atom in PySCF: a search of its configurations in r²SCAN, and then LDA, PBE0, ωB97M-V, Hartree–Fock, MP2 and CCSD(T), 2 runs (1 atoms): 5 to 87 s each on 16 vCPUs (AMD EPYC).", "all-electron runs of the pair at each distance in PySCF: a search of its configurations in r²SCAN, and then LDA, PBE0, ωB97M-V, Hartree–Fock, MP2 and CCSD(T) (2 atoms): 2,314 s on 32 vCPUs (Intel Xeon).", "a search of the pair's configurations, in all-electron Hartree–Fock in PySCF (2 atoms): 880 s on 16 vCPUs (AMD EPYC).", "all-electron r²SCAN single points without spin in PySCF, of the pair and its atoms (2 atoms): 95 s on 16 vCPUs (AMD EPYC)."]}